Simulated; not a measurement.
{"formula": "Ni4BP", "space_group": "C2/c", "property": "orbital make-up of the electronic states", "method": {"name": "r²SCAN, with Löwdin's projections of the states", "program": "our DFT code", "known_error": "In our tests on 61 crystals, our DFT code and VASP agreed within 0.05 eV on a centre and 1 point on a share nine times in ten, but another choice of orbitals often changes a share by 10 to 60% of itself, and typically moves a centre by 0.1 eV, or by 0.3 for an early metal's d and 0.7 for a metal's p."}, "notes": ["Our DFT code projects the states on free atoms' orbitals, made orthogonal by Löwdin's method, and our own script averages over energy, so counts and shares are approximate.", "A shell's centre is the mean energy of the middle 80% of its filled states, over all its element's atoms, and its marks are the means around their 10% and 90% points. Its count includes its share of the bonds, so a formally empty shell has one too.", "Energies are from the Fermi level, and states are counted down to −12 eV, or −17 for B 2p and P 3p. A shell may have gaps between its marks, so its centre is a mean and needn't be a level. Weight in a distant band can pull a mark far out, and the centre too.", "Densities of states are of both spins, and are converged to about 5%, except beside narrow peaks and in dips. Those at the Fermi level are averaged over about 0.1 eV, so beside a steep edge they take in its tail.", "The rest of the states lies in shells that aren't named, such as most elements' outer s, or in no orbital, as between the atoms. Most metals' empty p shells aren't projected on, so their neighbours' counts and shares take in part of that weight."], "caution": "The crystal's structure or ground state is in some doubt; see the notes after the results.", "values": {"filled_shells": {"Ni 3d": {"electrons_per_atom": 8.8, "centre_eV": -2.36, "lower_mark_eV": -4.8, "upper_mark_eV": -0.8}, "B 2p": {"electrons_per_atom": 2.8, "centre_eV": -5.53, "lower_mark_eV": -9.4, "upper_mark_eV": -1.9}, "P 3p": {"electrons_per_atom": 3.8, "centre_eV": -5.94, "lower_mark_eV": -7.9, "upper_mark_eV": -2.5}}, "states_at_the_fermi_level_per_eV_per_atom": 0.49, "mean_states_per_eV_per_atom_in_ranges_from_the_fermi_level": {"−1.5 to 0 eV": 1.21, "−0.3 to 0 eV": 0.61, "0 to 0.3 eV": 0.41, "0 to 1.5 eV": 0.32}, "shares_at_the_fermi_level_percent": {"Ni 3d": 73, "P 3p": 10, "B 2p": 8, "the rest": 9}, "states_at_the_fermi_level_per_eV_per_atom_of_its_element": {"Ni 3d": 0.54, "B 2p": 0.24, "P 3p": 0.29}}, "structure": {"cell": {"a": 6.43, "b": 9.602, "c": 4.173, "beta": 113.86}, "sites": [["Ni", "8f", 0.1188, 0.1741, 0.0777], ["Ni", "8f", 0.2057, 0.4304, 0.3133], ["B", "4e", 0, 0.0001, 0.25], ["P", "4e", 0, 0.6352, 0.25]], "relaxed_in": "r²SCAN", "starting_structure": "a calculated one from the Alexandria database"}, "ground_state": {"method": "r²SCAN", "program": "our DFT code", "energy_above_hull_meV_per_atom": 72, "magnetic_order": "none"}, "notes_on_the_results": {"notes": ["Within 1.5 eV of the Fermi level the density of states, per eV and atom and averaged over about 0.1 eV, is highest (2.49) at the lower end of that range. Within 1.5 eV of the Fermi level it is lowest (0.18) at +0.95 eV.", "The remaining notes are on the crystal's structure and ground state.", "Another structure of this formula, one from Alexandria in space group P4/mmm, lies 14 meV per atom below the crystal."]}, "run_times": {"this_property": ["Our DFT code, r²SCAN single point with density of states (12 atoms, 441 k-points, 2,873-point k-mesh for the density of states): 82 s on 16 vCPUs (Intel Xeon)."]}}